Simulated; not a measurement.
{"formula": "Y4ZnAl", "space_group": "P4/mmm", "property": "electric field gradients and quadrupole couplings", "method": {"name": "r²SCAN", "program": "dft", "known_error": "These runs use the DFT code's usual PAW data, as the ground state did."}, "notes": ["The gradients are for atoms at rest. Vzz is the tensor's principal value of largest size. A coupling is the size of eQVzz/h, for the isotope's tabulated quadrupole moment Q (Stone, IAEA, INDC(NDS)-0833, 2021). A site's number counts its element's sites in the structure's order.", "The gradients are those of the magnetic state, whose order, uneven filling of the orbitals or slight distortion can give a site a gradient or an asymmetry that the structure's symmetry forbids. Where it makes a site's atoms differ, the largest is given. An NQR line leaves out the hyperfine field of that order, which would split it.", "The remaining notes are on the crystal's structure and ground state.", "r²SCAN can give a metal moments that are too large, or that the real one lacks, and can choose the wrong order."], "caution": "Some of these results are doubtful; see the notes after them.", "structure": {"cell": {"a": 3.59, "c": 12.433}, "sites": [["Y", "2g", 0, 0, 0.3519], ["Y", "2h", 0.5, 0.5, 0.1421], ["Zn", "1a", 0, 0, 0], ["Al", "1d", 0.5, 0.5, 0.5]], "relaxed_in": "r²SCAN", "starting_structure": "a calculated one from the Alexandria database"}, "values": {"sites": {"Y1": {"Vzz_1e21_V_per_m2": -0.98, "asymmetry": 0.4}, "Y2": {"Vzz_1e21_V_per_m2": -0.39, "asymmetry": 0.01}, "Zn": {"Vzz_1e21_V_per_m2": 0.49, "asymmetry": 0.32, "isotope": "67Zn", "quadrupole_coupling_size_MHz": 1.45, "highest_NQR_line_MHz": 0.427}, "Al": {"Vzz_1e21_V_per_m2": -1.28, "asymmetry": 0.04, "Vzz_axis": "along c", "isotope": "27Al", "quadrupole_coupling_size_MHz": 4.55, "highest_NQR_line_MHz": 1.37}}}, "ground_state": {"method": "r²SCAN", "program": "dft", "energy_above_hull_meV_per_atom": 37, "magnetic_order": "antiferromagnetic"}, "notes_on_the_results": {"notes": ["By Löwdin's projections in the DFT code, Al's p orbital along the axis of Vzz holds 0.93 electrons, and the two across it 0.76 each on average. These counts move charge from anions to cations, so they compare only between sites with like neighbours, and to about 0.03 electron. In our tests an imbalance of under 0.2 electron followed the gradient poorly.", "At Y1, Y2 and Zn, a coarser mesh of k-points may change the gradient by up to a quarter, or by 0.04 × 10²¹ V/m² where it is small."]}, "run_times": {"this_property": ["r²SCAN single point with electric field gradients (12 atoms, 588 k-points, spin-polarised): 88 s on 16 vCPUs (Intel Xeon).", "r²SCAN single point with electric field gradients on a coarser k-mesh as a check (12 atoms, 270 k-points, spin-polarised): 61 s on 16 vCPUs (Intel Xeon).", "r²SCAN single point, 2 runs (12 atoms, 300 k-points, spin-polarised): 49 to 84 s each on 16 vCPUs (AMD EPYC).", "Together these used 75 vCPU-minutes."]}}